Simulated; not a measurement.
{"kind": "the pinning of a ferroelectric domain wall by a point defect", "material": "HfO₂", "phase": "the polar orthorhombic phase (Pca2₁), with its long axis a, its polar and spacer layers of oxygen stacked along b, and its polar axis c. Its non-polar parent is taken as the cubic fluorite", "condition": "on its own relaxed lattice", "wall": "180° wall on (110), with the tetragonal pattern reversed and the polar layers in register", "domains": "B is A under the operation (a,b,−c) about a cation's site of the cubic fluorite. The tetragonal pattern is the oxygen columns' alternating shift along a.", "route": "As the wall moves, the threefold oxygens pass through the cations' plane, into the next tetrahedron along c.", "defect": "a proton bound to O, with a charge of +1", "site": "at (0.25, 0.75, 0.25) of the non-polar parent's cell. The oxygen's site has 3 cation neighbours in A and 3 in B", "method": "Plane-wave PAW DFT at 0 K, with no applied field and no zero-point energy, in our DFT code, whose builds are named with the runs below. The main method is r²SCAN+rVV10, on whose forces the structures were relaxed. The periodic cell has 216 sites and two walls, and is 33 Å long. Its vectors are held at the clean cell's, midway through a step. The defect repeats every 8.8 Å along the wall, one to 73 Å², and every energy is for that area. A uniform background balances its charge, with no correction. Its images make a charged sheet, whose field can attract a wall that is more polarisable than a domain. One wall was put at 4 places, 3.6 Å apart. At each, the defect began on its own site, wherever the switching had carried that, and its diffusion wasn't searched. Deep in a domain the defect lies 10.0 Å or more from either wall. Each time DFT relaxed it, the learned potential PET-MAD then relaxed 11 shaken copies, and DFT tried the lowest other forms that it found, and those from the wall's other places, if any. PET-MAD also relaxed up to 12 starts each time with one nearby oxygen moved by about 1 Å. DFT tried up to three low forms from those, and any like forms from the other places, short of a hop, which lowered none of the structures. Switching carries the defect along, and a wall that leaves it behind wasn't calculated. A wall's stated distance leaves out any slide or lean of under a fifth of a step. At its lowest place, the host's moves and any empty site count from a clean cell whose wall lies only about there, which can shift them by 0.1 Å or more. A climbing elastic band joins each place to the next. It began on the clean wall's path, and on another too where PET-MAD found a lower one from other orders of the moving rows. The values in r²SCAN, PBEsol, LDA and HSE06 are single points on the main method's structures, stretched to each one's own lattice, which tend to agree better than separate relaxations would. Our DFT code's energies are on a shifted 2×2×1 k-mesh, at a cutoff of 540 eV (510 in HSE06). Its search for lower electronic states was on for each of those points, which were closed shells, without spin.", "numerical_checks": "For 55 cases in AlN, GaN and ZnO, a cell of 1.5 or 2 times the area, with longer columns, changed 54 bindings by 0.012 eV on average (7% of their mean size, and 0.15 eV at most, though some under 0.04 eV rose by half or more), and one by 0.22 eV, or 46% (GaN's N vacancy with a charge of +3, which took another form in the wider cell). But the barrier through the defect, less the clean wall's, fell in 46 of the 47 that have one, on average by about 100% of its mean size, and in nine enough to change its sign. For three defects in PbTiO₃, at 2.25 times the area, those two changes were 27% and 87%. For six at HfO₂'s Pbca wall, at twice the area, they were 7% and 104%, and for a charged vacancy the second changed sign. At another of HfO₂'s (010) walls three bindings fell by 8 to 38%, most for a charged vacancy that had held the wall partway through a step. So barriers, and such bindings, hold only for the cell that is named. Other walls of fluorites, and the niobates, hadn't been compared so. In 16 cases VASP's bindings on the same structures differed by 4% on average. Three times as many shaken copies changed none of 15 defects in AlN, HfO₂ and PbTiO₃ by over 1 meV, but shakes can miss a lower form altogether. Only fluorites can have had such starts, and the method says if they did. ", "series": ["The 180° wall on (110), with the tetragonal pattern reversed and the polar layers in register, moving so that the threefold oxygens pass through the cations' plane, into the next tetrahedron along c, in HfO₂, on its own relaxed lattice, with a defect at (0.25, 0.75, 0.25) of the non-polar parent's cell, in a supercell of 216 sites, changing the defect", "The 180° wall on (110), with the tetragonal pattern reversed and the polar layers in register, moving so that the threefold oxygens pass through the cations' plane, into the next tetrahedron along c, with a proton bound to O, with a charge of +1, at (0.25, 0.75, 0.25) of the non-polar parent's cell, in a supercell of 216 sites, changing the crystal"], "lab_check": "No measured wall energy, barrier or binding energy was found for HfO₂ or ZrO₂, so these values are unchecked. Of the first twelve 180° walls calculated in Hf₀.₅Zr₀.₅O₂, the main method's lowest is the one that is locally Pbca, which is the one that has been imaged (PMC8814215). That is a weak test, since earlier calculations agree. A preprint's line scans find more La at two of HfO₂'s walls than in the domains (arXiv:2603.15041), and our mark, set beforehand, was that La paired with a vacancy binds by over 0.05 eV at more than half of the walls. It does so at four of the six that were calculated, one of them by only 0.07 eV, and the other two give no binding, since the vacancy hops. That too is weak, as it tests only a sign, and our rule for telling a hop was settled after those runs.", "doubts": ["Some of these results are doubtful; see the notes after them."], "frame": "The wall lies in the xy plane, with the domain A above it and B below, and a step moves it upwards, so that B grows. From the non-polar parent, A's cations are shifted against its anions towards +x, and B's towards −x, and at a 90° wall both towards +z as well. A row is a line of atoms along x.", "meanings": "The binding energy is how far the lowest of the wall's places lies below the defect deep in the domain that it prefers. It's about zero or negative for a defect that repels the wall. It's counted from the named site, and another may be far lower even in a domain. The highest climb is the largest rise from any place to a later one as the wall passes, where steps beyond those calculated are taken to have the clean barrier.", "binding_energy_eV": {"r²SCAN+rVV10": 0.154, "r²SCAN": 0.155, "PBEsol": 0.153, "LDA": 0.165, "HSE06": 0.163}, "energy_deep_in_B_less_that_deep_in_A_eV": {"r²SCAN+rVV10": 0.0, "r²SCAN": -0.001, "PBEsol": 0.0, "LDA": 0.001, "HSE06": -0.001}, "clean_wall's_barrier_eV": {"r²SCAN+rVV10": 0.264, "r²SCAN": 0.283, "PBEsol": 0.276, "LDA": 0.271, "HSE06": 0.308}, "barrier_of_the_step_through_the_defect_upwards_and_downwards_eV": {"r²SCAN+rVV10": [0.216, 0.32], "r²SCAN": [0.226, 0.334], "PBEsol": [0.224, 0.328], "LDA": [0.224, 0.334], "HSE06": [0.244, 0.365]}, "highest_climb_to_pass_the_defect_upwards_and_downwards_eV": {"r²SCAN+rVV10": [0.419, 0.419], "r²SCAN": [0.438, 0.439], "PBEsol": [0.429, 0.429], "LDA": [0.437, 0.436], "HSE06": [0.471, 0.472]}, "agreement": "The methods agree on the sign of the defect's binding energy to the wall, and span 7% of the largest value. Every method puts the barrier of the step through the defect, as the mean of its two directions, less the clean wall's within 0.02 of zero. The methods agree on the sign of the highest climb to pass the defect, in the harder direction, less the clean wall's barrier, and span 8% of the largest value.", "as_the_wall_passes": {"states": ["defect deep in A", "wall 6.3 Å below the proton's anion", "top of band 1", "wall 2.7 Å below the proton's anion", "top of band 2", "wall 0.9 Å above the proton's anion", "top of band 3", "wall 4.5 Å above the proton's anion", "defect deep in B"], "energies_eV": {"r²SCAN+rVV10": [0.0, -0.008, 0.215, -0.051, 0.165, -0.155, 0.148, -0.06, 0.0], "r²SCAN": [0.0, -0.008, 0.233, -0.049, 0.178, -0.156, 0.169, -0.061, -0.001], "PBEsol": [0.0, -0.009, 0.231, -0.05, 0.175, -0.153, 0.163, -0.058, 0.0], "LDA": [0.0, -0.008, 0.228, -0.055, 0.169, -0.165, 0.152, -0.057, 0.001], "HSE06": [0.0, -0.008, 0.26, -0.043, 0.201, -0.164, 0.2, -0.063, -0.001]}}, "in_r²SCAN+rVV10": {"clean_wall_energy_mJ_per_m2": 171, "single_domain": {"lattice_Å": {"a": 5.231, "b": 5.018, "c": 5.043}, "change_of_polarisation_as_the_wall_passes_by_Berry_phases_µC_per_cm2": 136.1}, "deep_in_A": {"a proton bound to O": {"distances_to_the_nearest_counter_ions_Å": [0.97, 1.96], "Bader_charge": 0.57}, "furthest_move_of_a_host_atom": "Hf, by 0.16 Å"}, "deep_in_B": {"a proton bound to O": {"distances_to_the_nearest_counter_ions_Å": [0.97, 1.97], "Bader_charge": 0.57}, "furthest_move_of_a_host_atom": "Hf, by 0.17 Å"}, "at_the_lowest_of_the_wall's_places": {"a proton bound to O": {"distances_to_the_nearest_counter_ions_Å": [0.98, 1.83], "Bader_charge": 0.59}, "furthest_move_of_a_host_atom": "O, by 0.15 Å"}}, "from_the_last_filled_level_to_the_first_empty_one_on_the_k-mesh_deep_in_A_deep_in_B_and_at_the_lowest_place_eV": {"about": "The charged sheet bends the bands across this cell, which can narrow these by 1 eV or more, and in a squat cell its images can widen them. So they're neither the crystal's gap nor a lone defect's level.", "r²SCAN+rVV10": [4.81, 4.81, 4.75], "HSE06": [5.91, 5.91, 5.85], "with_the_walls_and_no_defect": {"r²SCAN+rVV10": 4.99, "HSE06": 6.12}}, "structure_in_r²SCAN+rVV10": {"about": "The atoms within 3.9 Å of the defect at the lowest of the wall's places, in Å from it.", "atoms": ["H 0.000 0.000 0.000", "O -0.404 -0.144 -0.881", "O 1.065 -0.024 1.491", "O -1.428 -0.006 1.738", "O 0.288 2.286 0.150", "O 1.079 -2.234 0.248", "Hf -0.332 1.793 -1.772", "Hf 2.502 -0.487 -0.027", "O -1.446 -2.213 0.116", "Hf -0.187 -1.833 1.905", "Hf -0.211 1.716 2.049", "Hf -0.118 -2.179 -1.598", "Hf -2.679 -0.473 0.015", "O -2.362 1.378 -0.780", "O 1.841 -1.114 -1.888", "O 2.662 1.391 -0.782", "O 0.998 1.251 -3.299", "O -0.804 -1.430 -3.331", "O -2.118 2.676 1.672", "O -3.225 -1.091 -1.881"]}, "notes_on_the_results": {"doubts": ["The clean barrier in this cell is 20% above that of the same wall in its narrowest cell, for equal areas.", "Band 1 has more humps than its images resolve, so a lower form or path may have been missed."]}, "run_times": ["r²SCAN+rVV10 relaxation of the unit cell in our DFT code, with starts or steps proposed by the learned potential PET-MAD, and its Berry phases (12 atoms): 73 s on 8 vCPUs (AMD EPYC).", "r²SCAN+rVV10 relaxations and elastic bands of a clean wall in our DFT code, with starts or steps proposed by the learned potential PET-MAD (108 atoms): 3,180 s on 8 vCPUs (AMD EPYC).", "r²SCAN+rVV10 single points in our DFT code, with a search for lower electronic states, 3 runs (108 to 217 atoms): 333 to 2,834 s each on 16 vCPUs (AMD EPYC).", "r²SCAN+rVV10 relaxations and elastic bands of the clean wall in the defect's cell, in our DFT code, with starts or steps proposed by the learned potential PET-MAD (216 atoms): 3,524 s on 32 vCPUs (AMD EPYC).", "r²SCAN+rVV10 relaxations of the defect with the wall at one place, in our DFT code, with starts or steps proposed by the learned potential PET-MAD, 6 runs (217 atoms): 516 to 1,160 s each on 16 vCPUs (AMD EPYC, AMD EPYC 9755, Intel Xeon, Intel Xeon Platinum 8259CL).", "r²SCAN+rVV10 relaxations in our DFT code, where the defect's forms at the wall's places differed, from each other's: 11 s on 16 vCPUs (Intel Xeon).", "a search by the learned potential PET-MAD for forms of the defect with one anion moved far, and r²SCAN+rVV10 relaxations in our DFT code of any low ones, 6 runs (217 atoms): 122 to 302 s each on 16 vCPUs (AMD EPYC, Intel Xeon).", "r²SCAN+rVV10 elastic bands of one step of the wall, in our DFT code, with starts or steps proposed by the learned potential PET-MAD, 3 runs (217 atoms): 2,543 to 2,903 s each on 16 vCPUs (AMD EPYC, Intel Xeon).", "r²SCAN relaxation of the unit cell in our DFT code, with starts or steps proposed by the learned potential PET-MAD, and its Berry phases (12 atoms): 61 s on 8 vCPUs (AMD EPYC).", "r²SCAN single points in our DFT code, with a search for lower electronic states, 2 runs (216 to 217 atoms): 2,566 to 4,000 s each on 16 vCPUs (AMD EPYC, Intel Xeon).", "PBEsol relaxation of the unit cell in our DFT code, with starts or steps proposed by the learned potential PET-MAD, and its Berry phases (12 atoms): 63 s on 8 vCPUs (AMD EPYC).", "PBEsol single points in our DFT code, with a search for lower electronic states, 2 runs (216 to 217 atoms): 719 to 855 s each on 16 vCPUs (AMD EPYC, Intel Xeon).", "LDA relaxation of the unit cell in our DFT code, with starts or steps proposed by the learned potential PET-MAD, and its Berry phases (12 atoms): 55 s on 8 vCPUs (AMD EPYC).", "LDA single points in our DFT code, with a search for lower electronic states, 2 runs (216 to 217 atoms): 554 to 613 s each on 16 vCPUs (Intel Xeon).", "HSE06 relaxation of the unit cell in our DFT code, with starts or steps proposed by the learned potential PET-MAD (12 atoms): 63 s on 8 vCPUs (AMD EPYC).", "HSE06 single points in our DFT code, with a search for lower electronic states (216 atoms): 174 s on one H100.", "HSE06 single points in our DFT code, with a search for lower electronic states (217 atoms): 17,628 s on 32 vCPUs (Intel Xeon)."]}